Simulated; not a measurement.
{"formula": "MoCrMn", "space_group": "Imma", "property": "relaxed structure and formation energy", "method": {"name": "r²SCAN", "program": "dft", "known_error": "On magnetic metals in our tests, it missed measured formation enthalpies by 0.08 eV per atom and volumes by 2% on average. Its competing phases and elements may have used any of our builds. Put on one zero, their energies agreed within 0.13 meV per atom in nine of ten, but about one magnetic run in fifty ended in another state."}, "notes": ["A learned potential took the relaxation's first steps, and DFT finished it. No distortion of lower symmetry was looked for, except any that an order of spins or orbitals brings, so the crystal may be unstable against one.", "The hull is built from a list of measured and predicted phases of these elements, in the same method. Most of those were relaxed by a learned potential and then loosely by DFT, which in a few left the potential's cell as it was.", "In our tests the cohesive energies of 22 transition metals missed by 0.4 eV per atom on average, and a compound carries its elements' errors in proportion.", "The states at the Fermi level are averaged over about 0.1 eV.", "The formation energy is relative to bcc Mo, antiferromagnetic bcc Cr and antiferromagnetic δ-Mn (lower in r²SCAN than its usual form).", "Our list of phases has no other structure of this formula, so none was compared.", "r²SCAN puts the magnetic metals Cr, Fe and Co too low in energy beside many of their compounds, so one that has been made can seem unstable, most of all where that element is among its competing phases. In our tests, the formation energies of CoSb, Co₂P, Zr₂Co, HfCo₂, FeGe, FeSi and Cr₃Si lay about 0.1 to 0.2 eV per atom above measured ones, but those of Pt's alloys with Cr or Fe (CrPt₃, FePt, FePt₃ and Fe₃Pt) lay about as far below.", "r²SCAN can give a metal moments that are too large, or that the real one lacks, and can choose the wrong order."], "caution": "Some of these results are doubtful; see the notes after them.", "structure": {"cell": {"a": 4.721, "b": 4.929, "c": 6.713}, "sites": [["Mo", "4e", 0, 0.25, 0.626], ["Cr", "4c", 0.25, 0.25, 0.25], ["Mn", "4a", 0, 0, 0]], "relaxed_in": "r²SCAN", "before_relaxation": {"source": "a calculated one from the Alexandria database", "space_group": "Imma", "cell": {"a": 4.744, "b": 4.834, "c": 6.69}, "sites": [["Mo", "4e", 0, 0.25, 0.623], ["Cr", "4c", 0.25, 0.25, 0.25], ["Mn", "4a", 0, 0, 0]]}}, "values": {"formation_energy_eV_per_atom": 0.226, "energy_above_hull_meV_per_atom": 226, "cohesive_energy_eV_per_atom": 3.89, "band_gap_eV": 0.0, "states_at_fermi_level_per_eV_per_atom": 1.04, "unenhanced_sommerfeld_coefficient_mJ_per_K2_per_mol_of_atoms": 2.45, "density_g_per_cm3": 8.63, "volume_Å3_per_atom": 13.02, "magnetic_order": "ferrimagnetic", "kind_of_order_is_decided_in_this_method": false, "net_moment_μB_per_formula_unit": 1.58, "dimensions_of_bonding": 3, "is_polar": false, "nearest_neighbours_Å": {"Cr–Cr": 2.36, "Cr–Mn": 2.39, "Mo–Cr": 2.79}, "neighbours": {"Mo": "6 Cr (2 at 2.79 and 4 at 2.86 Å), 6 Mn (4 at 2.79 and 2 at 2.80 Å) and 4 Mo (2 at 2.89 and 2 at 2.99 Å)", "Cr": "2 Cr at 2.36 Å, 4 Mn at 2.39 Å and 6 Mo (2 at 2.79 and 4 at 2.86 Å) [icosahedron]", "Mn": "4 Cr at 2.39 Å, 2 Mn at 2.46 Å and 6 Mo (4 at 2.79 and 2 at 2.80 Å) [icosahedron]"}, "lowest_mixture_of_other_formulas": [{"formula": "Cr", "share_of_atoms": 0.333}, {"formula": "Mn", "share_of_atoms": 0.333}, {"formula": "Mo", "share_of_atoms": 0.333}], "energy_above_that_mixture_meV_per_atom": 226}, "notes_on_the_results": {"notes": ["The magnetic order is undecided, since the lowest states are too close to rank with confidence."]}, "run_times": {"relaxation_and_ground_state": ["The learned potential PET-OMat, first guess at the structure, which DFT may not use (6 atoms): 7 s on 4 vCPUs (Intel Xeon).", "r²SCAN single point, 2 runs (6 atoms, spin-polarised): 28 s (5×5×5 k-mesh) and 3.2 min (8×8×8 k-mesh, light settings) on 4 vCPUs (Intel Xeon).", "r²SCAN relaxation, 5 runs (spin-polarised): from 11 s (6 atoms, 432 k-points, 7 steps) to 30 s (6 atoms, 8×8×8 k-mesh, 10 steps) on 16 vCPUs (AMD EPYC), summing to 1.7 min.", "r²SCAN single point, 8 runs (6 atoms): from 4 s (576 k-points, light settings) to 29 s (10×10×10 k-mesh, spin-polarised) on 4 vCPUs, summing to 1.9 min.", "r²SCAN single point, 13 runs (spin-polarised): from 10 s (12 atoms, 288 k-points, light settings) to 50 s (6 atoms, 1,152 k-points) on 16 vCPUs, summing to 4.2 min.", "r²SCAN single point with band energies (6 atoms, 1,152 k-points, bands at 433 k-points, spin-polarised): 14 s on 16 vCPUs (AMD EPYC).", "Together these used 2.0 vCPU-hours."]}}